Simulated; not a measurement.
{"formula": "Hf3N4", "space_group": "I-43d", "property": "the thermal expansion, the Grüneisen parameter, and the volume and bulk modulus when warm", "method": {"name": "quasi-harmonic phonons, starting from the crystal as relaxed in r²SCAN", "program": "The DFT code; the learned potential PET-OMAD; the learned potential PET-MAD; the learned potential PET-OMat", "settings": {"functional": "PBEsol", "axes": false}, "run_in": "PBEsol", "by_quantity": ["bulk modulus: PBEsol, Reuss's bound at 300 K, on the crystal relaxed again in that", "Grüneisen parameter, linear thermal expansion: PBEsol, quasi-harmonic to first order, at 300 K, on the crystal relaxed again in that", "heat capacity: PBEsol, quasi-harmonic to first order, at constant pressure, with the electrons' part, if any, at 300 K, on the crystal relaxed again in that", "mean linear thermal expansion: PBEsol, quasi-harmonic to first order, on the crystal relaxed again in that"], "in_general": "Phonons at a few wavevectors are calculated with the crystal pulled and pushed, after relaxing it in the chosen functional. Grüneisen's relation gives the expansion, at the volume of 0 K. Further anharmonicity and magnetic disorder are left out. For 50 simple crystals at 300 K, PBEsol and r²SCAN were typically 5–10% off measurement, and one time in ten a quarter off (Adachi, 2009; Corruccini and Gniewek, 1961; others). The DFT code gives the forces and stresses. Our own scripts take the compliance and the phonons by finite differences, and sum over the modes. Learned potentials, on structures that they relaxed, usually guide the choice of wavevectors and swelling.", "caveats": ["Learned potentials only chose its wavevectors and screened its stability.", "Here the full approximation takes each frequency as a straight line in the strain. In our test on seven cubic crystals, a fifth to a third of its rise over the first-order value came from that simplification.", "This first-order formula was chosen here over the full quasi-harmonic one because it matched measured expansions better, and this crystal may have been among those compared."]}, "caution": "Some of these results are doubtful; see the notes after them.", "structure": {"cell": {"a": 6.708}, "sites": [["Hf", "12a", 0.375, 0, 0.25], ["N", "16c", 0.0649, 0.0649, 0.0649]], "relaxed_in": "r²SCAN", "starting_structure": "a measured one from the Crystallography Open Database"}, "values": {"mean_linear_thermal_expansion_at_300_K_by_PBEsol_in_10⁻⁶/K": 8.6, "mean_linear_thermal_expansion_from_300_to_1000_K_by_PBEsol_in_10⁻⁶/K": 9.9, "mean_Grüneisen_parameter_at_300_K_by_PBEsol": 2.11, "thermal_pressure_coefficient_at_300_K_by_PBEsol_in_MPa/K": 6.27, "Reuss_bulk_modulus_at_300_K_by_PBEsol_in_GPa": "235.5 (and 252.8 at 0 K without vibrations)", "heat_capacity_at_constant_pressure_at_300_K_by_PBEsol_in_J/(K·mol_of_atoms)": 19.2, "volume_at_300_K_with_vibrations_by_PBEsol_in_Å³_per_atom": "10.63 (and 10.51 without them)", "mean_linear_thermal_expansion_at_300_K_in_the_full_quasi-harmonic_approximation_by_PBEsol_in_10⁻⁶/K": 9.2, "share_of_the_positive_part_of_the_expansion_at_300_K_that_modes_with_a_negative_Grüneisen_parameter_cancel_by_PBEsol_in_%": 0}, "notes_on_the_results": {"notes": ["Thermal expansion, quasi-harmonic to first order, in the DFT code with PBEsol, after relaxing the crystal again in that method, to 10.51 Å³ per atom. The phonons are frozen waves at one special wavevector, in a supercell of 28 atoms, with the crystal pulled and pushed by up to 0.8%. The wavevectors were chosen by the learned potentials PET-OMAD and PET-MAD, which give 8.6 and 8.1 × 10⁻⁶/K for the mean coefficient, on structures that the potentials relaxed and DFT didn't. In our tests such a set typically missed a denser one's mean coefficient by 1%, and one time in ten by 4%.", "At 300 K the mean linear coefficient is 8.6 × 10⁻⁶/K. The mean coefficient is 4.5 at 100 K, 7.2 at 200 K, 9.3 at 400 K, 9.7 at 500 K, 10.1 at 700 K, 10.3 at 1000 K and 10.4 at 1300 K, and averages 9.9 from 300 to 1000 K. The modes and the stiffness are kept as at 0 K, so a real crystal's coefficient usually rises further when hot.", "At 300 K the coefficient is the mean Grüneisen parameter, 2.11, times the heat capacity, 2.97 J/(K cm³), over three times the bulk modulus, 242.8 GPa by Reuss's bound, all at the volume that zero-point motion gives at 0 K. The first two multiply to the thermal pressure coefficient, by which the pressure rises at fixed volume: 6.27 MPa/K. The full quasi-harmonic approximation, which lets the crystal soften as it swells, gives 9.2 × 10⁻⁶/K, and in insulators tends to overshoot. Here the full approximation takes each frequency as a straight line in the strain. In our test on seven cubic crystals, a fifth to a third of its rise over the first-order value came from that simplification.", "The lowest third of the modes, at 132 cm⁻¹ on average and with 98% of their kinetic energy on Hf, have a Grüneisen parameter of 2.77, and add 4.8 × 10⁻⁶/K to the mean coefficient. For the middle third (70% on N, and so perhaps on both sides of a gap in the spectrum) those are 1.85 and 2.6, and for the highest (590 cm⁻¹, 99% on N) 1.30 and 1.2. In our test, a finer set of wavevectors typically moved such a parameter by under 0.1, but by up to 0.4, and a frequency by up to 6%. No mode at these wavevectors has a negative Grüneisen parameter.", "Zero-point motion changes the static crystal's volume by +0.66%, and warming to 300 K by a further +0.48%, which makes 10.63 Å³ per atom. That takes the bulk modulus from the static crystal's 252.8 GPa to 235.5. The heat capacity at 300 K is 18.9 J/(K·mol of atoms) at constant volume, and 19.2 at constant pressure.", "The calculated modes' frequencies follow, in cm⁻¹ at the volume of 0 K, with each one's Grüneisen parameter under an even pressure in brackets. At N: 2 × 75 (4.82), 2 × 102 (3.58), 2 × 111 (2.89), 2 × 134 (2.14), 2 × 157 (1.98), 2 × 161 (1.89), 2 × 184 (1.96), 2 × 200 (1.52), 2 × 232 (1.60), 2 × 353 (3.05), 2 × 396 (2.02), 2 × 427 (1.46), 2 × 457 (1.82), 2 × 465 (1.50), 2 × 486 (1.72), 2 × 548 (1.31), 2 × 570 (1.40), 2 × 582 (1.33), 2 × 630 (1.14), 2 × 638 (0.93), 2 × 673 (1.07).", "In DFT the crystal is stable at the wavevectors that were calculated, near the volume that zero-point motion gives it, and hasn't been tested elsewhere. It is stable throughout the zone in the learned potentials PET-OMAD, PET-MAD and PET-OMat, on structures that the potentials relaxed and DFT didn't. Left out are defects, melting and other changes of phase, and any anharmonicity beyond the modes' shift with strain."], "on_the_method": {"caveats": ["The wavevectors were chosen by the learned potentials PET-OMAD and PET-MAD, which give 8.6 and 8.1 × 10⁻⁶/K for the mean coefficient, on structures that the potentials relaxed and DFT didn't. In our tests such a set typically missed a denser one's mean coefficient by 1%, and one time in ten by 4%.", "For the middle third (70% on N, and so perhaps on both sides of a gap in the spectrum) those are 1.85 and 2.6, and for the highest (590 cm⁻¹, 99% on N) 1.30 and 1.2. In our test, a finer set of wavevectors typically moved such a parameter by under 0.1, but by up to 0.4, and a frequency by up to 6%."]}}, "run_times": {"this_calculation": ["PBEsol single point, 10 runs (14 atoms): from 5 s (4×4×4 k-mesh) to 8 s (6×6×6 k-mesh) on 4 vCPUs (Intel Xeon), summing to 62 s.", "PBEsol single point, 22 runs (28 atoms, 90 k-points): 19 to 55 s each on 16 vCPUs, summing to 10 min.", "PBEsol relaxation (14 atoms, 5×5×5 k-mesh, 7 steps): 11 s on 4 vCPUs (Intel Xeon).", "The learned potential PET-OMAD, relaxation, and quasi-harmonic phonons in supercells (14-atom unit cell): 64 s on 4 vCPUs (Intel Xeon).", "The learned potential PET-MAD, relaxation, and quasi-harmonic phonons in supercells (14-atom unit cell): 2.5 min on 4 vCPUs (AMD EPYC).", "The learned potential PET-OMat, relaxation, and quasi-harmonic phonons in supercells (14-atom unit cell): 65 s on 4 vCPUs (Intel Xeon).", "Together these used 3.1 vCPU-hours."]}}